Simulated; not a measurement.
{"formula": "V6F13", "space_group": "P-1", "property": "effective masses", "method": {"name": "r²SCAN+U without spin–orbit coupling or phonons, as the bare bands' conductivity masses, averaged over each edge's carriers at 300 K", "program": "The DFT code and BoltzTraP2 26.3.1"}, "notes": ["A carrier's mass is the harmonic mean over directions.", "The distance to the next band is the least at one k-point, among the states within 0.1 eV of the edge.", "A density-of-states mass is that of one band with both spins which would hold as many carriers.", "The moments are held in their order, which a real crystal may have lost at 300 K. Another order, even of nearly the same energy, can halve or double a heavy mass.", "Values are capped at 50 mₑ. A heavier mass is only rough, and the interpolation's noise can make it far too light.", "These masses can depend strongly on the U, and with the same U two codes differed by a quarter in one of our tests. Real carriers in such a crystal may hop as small polarons, which are left out.", "Coordinates of k are in the reciprocal axes of the conventional cell.", "The remaining notes are on the crystal's structure and ground state.", "In our tests on five chlorides and bromides, the gap in r²SCAN with a U was up to 1.5 eV too narrow. We have tested no fluoride, whose gap may be several eV too narrow.", "r²SCAN+U can choose the wrong magnetic order, or give one to a crystal that really has none."], "caution": "Some of these results are doubtful; see the notes after them.", "values": {"electron_mass_mₑ": 31, "electron_masses_by_direction_mₑ": {"along b": 11, "at 17° from the normal to the ab plane": "over 50", "at 10° from the normal to the bc plane": "over 50"}, "electron_density_of_states_mass_mₑ": 14, "effective_density_of_conduction_states_at_300_K_per_cm3": 1.3e+21, "conduction_bottom_at": "zone-boundary point k = (0, 0.5, 0.5)", "distance_to_the_next_conduction_band_of_its_spin_eV": 0.0, "distance_to_the_conduction_bottom_of_the_other_spin_eV": 2.85, "hole_mass_mₑ": 9.3, "hole_masses_by_direction_mₑ": {"along b": 3.1, "at 11° from the normal to the ab plane": "over 50", "at 5° from the normal to the bc plane": "over 50"}, "hole_density_of_states_mass_mₑ": 9.6, "effective_density_of_valence_states_at_300_K_per_cm3": 7.4e+20, "valence_top_at": "zone-boundary point k = (0, 0.5, 0.5)", "distance_to_the_next_valence_band_of_its_spin_eV": 0.0, "distance_to_the_valence_top_of_the_other_spin_eV": 0.24}, "structure": {"cell": {"a": 7.879, "b": 7.978, "c": 10.214, "alpha": 71.18, "beta": 75.88, "gamma": 62.35}, "sites": [["V", "2i", 0.0403, 0.0824, 0.2517], ["V", "2i", 0.1377, 0.2781, 0.5028], ["V", "2i", 0.2193, 0.4297, 0.0183], ["V", "2i", 0.2492, 0.4886, 0.731], ["V", "2i", 0.315, 0.6434, 0.2488], ["V", "2i", 0.4227, 0.8448, 0.4964], ["F", "2i", 0.0276, 0.7233, 0.6259], ["F", "2i", 0.0524, 0.4198, 0.8913], ["F", "2i", 0.1124, 0.5569, 0.3882], ["F", "2i", 0.1044, 0.8787, 0.1543], ["F", "2i", 0.1665, -0.003, 0.6117], ["F", "2i", 0.1803, 0.6791, 0.8556], ["F", "2i", 0.23, 0.1807, 0.1353], ["F", "2i", 0.2596, 0.8426, 0.3643], ["F", "2i", 0.3159, 0.2865, 0.6198], ["F", "2i", 0.3526, 0.4797, 0.1262], ["F", "2i", 0.3987, 0.1276, 0.3966], ["F", "2i", 0.45, 0.306, 0.8726], ["F", "2i", 0.4706, 0.567, 0.6219]], "relaxed_in": "r²SCAN+U (U = 1 eV on V)", "starting_structure": "a calculated one from the Materials Project"}, "ground_state": {"method": "r²SCAN+U", "program": "dft", "energy_above_hull_meV_per_atom": 66, "magnetic_order": "ferrimagnetic", "kind_of_order_is_decided_in_this_method": false}, "notes_on_the_results": {"notes": ["Electrons, whose edge lies at the zone-boundary point k = (0, 0.5, 0.5): 10.6 mₑ along b, 630 at 17° from the normal to the ab plane and 1500 at 10° from the normal to the bc plane, with a harmonic mean of 31.0. Their density-of-states mass, that of one band with both spins which would hold as many carriers as all their valleys do, is 14.2 mₑ. At the edge's own wavevector, the next band of its spin lies 0.01 eV higher. Among the states within 0.1 eV of the edge, that vertical distance falls to zero. The other spin's edge lies about 2.85 eV higher.", "Holes, whose edge lies at the zone-boundary point k = (0, 0.5, 0.5): 3.13 mₑ along b, 290 at 11° from the normal to the ab plane and 1100 at 5° from the normal to the bc plane, with a harmonic mean of 9.25. Their density-of-states mass, that of one band with both spins which would hold as many carriers as all their valleys do, is 9.59 mₑ. At the edge's own wavevector, the next band of its spin lies 0.02 eV lower. Among the states within 0.1 eV of the edge, that vertical distance falls to zero. The other spin's edge lies about 0.24 eV lower.", "The gap of these bands, 0.12 eV, is well under HSE06's, 0.37, but HSE06 can overstate the gaps of such compounds, so either may be the nearer.", "The real crystal may be a metal, without these band edges.", "The remaining notes are on the crystal's structure and ground state.", "The magnetic order is undecided, since the lowest states are too close to rank with confidence."], "on_the_method": {"known_error": "We have no test on magnets or on bands as narrow as its electrons' and holes', whose masses depend strongly on the functional and the U, and whose real carriers often hop as small polarons."}}, "run_times": {"this_property": ["r²SCAN+U single point with band energies, 5 runs (38 atoms, 80 k-points, spin-polarised): from 71 s (bands at 1 k-point) to 7.6 min (bands at 320 k-points) on 16 vCPUs, summing to 20 min.", "BoltzTraP2, band interpolation and Boltzmann transport (38 atoms, 13 bands, 324 irreducible k-points): 4 s on 4 vCPUs (AMD EPYC).", "Together these used 5.4 vCPU-hours."]}}